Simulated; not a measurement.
{"title": "A matched pair for the selective deposition of W: WF₆, with no inhibitor, on oxidised Ru and on SiO₂", "precursor": "WF₆ [tungsten hexafluoride]", "co-reactant": "H₂ [hydrogen]", "series": ["Selective deposition: WF₆ [tungsten hexafluoride], with no inhibitor, on two surfaces. The first is each member in turn, and the second is amorphous SiO₂ with 4.1 OH per nm²", "Selective deposition: each precursor, with no inhibitor, on two surfaces. The first is a disordered RuO₂ layer on Ru(0001), with 3.8 OH per nm² (a model of ruthenium's native oxide), and the second is amorphous SiO₂ with 4.1 OH per nm²"], "method": "Plane-wave PAW DFT, on periodic slabs. Learned potentials quenched any glass and proposed the poses and paths, and r²SCAN+rVV10 refined the lowest, so it gives the structures, bond lengths and charges. The other functionals' energies are single points on those structures, with hybrids only where the slab has a gap. A lower pose or path may exist, and only a few sorts of first reaction were searched.", "known_errors": "Such calculations failed our test of whether they predict a measured selectivity. A kinetic rule, which we fixed beforehand, turned their energies into a call of growth on one surface, on the other, or with no selectivity. It was right for 22 of 50 published cases (44%), where always saying “no selectivity” is right for 25. Of the 25 selective cases it got 6 and had 3 backwards, and it called 9 of the other 25 selective. Where all the functionals agreed it was right for 19 of 38. On 24 further cases it got 11, as does that same guess. This tests the slabs, the energies and that rule together, and says nothing of any one energy's accuracy. The simpler comparisons of rates that are given here weren't tested themselves, and neither they nor the methods' agreement should be read as a forecast of whether or where a film grows. Each surface is one small, ideal patch, which is taken to stay as it is. A rate is that of the most reactive site that was found, however scarce, so a face with few such sites can seem as reactive as one with many. Steps, grain boundaries, dirt, later reactions, the precursor's decomposition in the gas and the growth of nuclei are left out, so a ratio of first steps' rates isn't a film's selectivity. This method's transition states missed our check against measurements: r²SCAN+rVV10 put 18 of 19, mostly of small molecules on silicon and metals, lower against the gas than experiments do, and was off by 0.38 eV on average (76% of their mean size, or 3.7 decades in a rate at 250 °C), and rev-vdW-DF2 by 0.30 eV (59%). A second check judged r²SCAN+rVV10's mean errors by pass marks that we fixed beforehand. Its measurements are mostly of small molecules, and its desorptions mostly of weakly bound ones, near 200 K. The 55 free-energy barriers to desorption from metals were 22% off, mostly too high, which passes, but is no better than guessing one value for all (rev-vdW-DF2 was 30% off, mostly too low, and misses). Without Au and Ag r²SCAN+rVV10's error is 32%, which would miss. The 31 on bare oxides and graphite were 18% off, which passes (rev-vdW-DF2 was 29% off, and misses). The 20 prefactors of desorption were 1.5 decades off, mostly too high, which only just passes, but is no better than guessing one value for all. The 16 free-energy barriers to a first reaction on metals were 26% off, mostly too low, which misses (rev-vdW-DF2 was 26% off, mostly too low, and misses). The 14 free-energy barriers to a layer's decomposition on metals were 51% off, mostly too high, which misses, and is no better than guessing one value for all (rev-vdW-DF2 was 50% off, and misses). The worst was four times too high, in a perfect layer that left its fragments no free site, and 3 more layers gave no value. The 10 chances that a precursor reacts at a collision were 4.2 decades off, too high in 8, which misses, and is no better than guessing one value for all (rev-vdW-DF2 was 4.0 decades off, too high in 8, and misses). About half of those references are our estimates from the dose that saturates a face, whereas the calculation is for its best site. The 12 chances that H₂ or CH₄ reacts at a collision with a metal were 1.6 decades off, too high in 12, which passes (rev-vdW-DF2 was 1.0 decades off, too high in 10, and passes). The 43 full layers' densities were 27% off, which misses. On metals the outcome was right for 42 of 43 molecules that react on heating, and 18 of 27 that leave whole, which misses. Another 5 of its slowest cases hadn't ended. No rate was checked for a precursor of Mo, Ru or Hf, on a native oxide, or for any precursor on a layer. The SiO₂ slab isn't in its lowest form. The values here count from the slab as it was prepared, unless they say otherwise.", "definitions": "Energies are electronic ones, in eV, with no zero-point term. A binding energy, a top and a reaction energy count from the surface and the molecule apart, and are negative where they lie lower. A reaction's top is its highest saddle, or what stands in for one, and its products may lie higher still. Its barrier is that top above the whole molecule's bound state, as it's given. No barrier was searched between that state and the gas or a path's start, so the desorption barrier is taken as the binding's size. A reaction's values are those of the site where its path was followed, and its product may lie lower at another. A table of the fastest reaction's rates takes each method's own fastest at each temperature. A star marks what is bound to the surface, and ·H a molecule or ligand that has taken up a hydrogen.", "rates": {"about": "Rates are by transition-state theory, from each named method's energies on r²SCAN+rVV10's structures, with a value for each temperature. The spread is the range of the methods' logarithms. rev-vdW-DF2 and optB88-vdW are close kin, so their agreement shows little. Gases are ideal, with their translation, rigid rotation, symmetry number and spin. Calculated vibrations are r²SCAN+rVV10's harmonic ones, of the whole molecule and of the surface's light atoms that it engages. A small imaginary one counts as real, and any under 50 cm⁻¹ is raised to that. Estimated vibrations come from a rule of ours, which turns a gas's rigid motions into soft vibrations and is fitted to calculated ones, so their prefactors are only typical ones. On 919 calculated states, most of them outside that fit, it misses the free energy's thermal part by 12% on average (about 13-fold in a rate at 280 °C), and by far more with bulky ligands, so it's shifted to match a like calculated state where there is one. Every site is taken to cover 0.2 nm², to match the calculated one, to ignore its neighbours and to trap each molecule that strikes it while it's empty. Desorption follows from that by detailed balance. “At once” marks a constant over kT/h, about 10¹³ s⁻¹, where this theory fails and no spread is given. A reaction's rate is how fast an unreacted site is converted for good, if that were its only reaction. A product can fall back until its by-product leaves, or until a further step uses it up, which is assumed to take a second. Only the time that a site spends unreacted is counted, so a rate can exceed that step's. The rate includes the wait for a molecule, so it can't exceed the collisions, and methods that all reach that limit may still differ on the barrier. Tunnelling, other conformers and a weakly bound molecule's free gliding are left out, so the spread isn't the whole error. These are single steps on an ideal face, and not rates of growth.", "celsius": [250, 400, 550], "pressures_Pa": {"precursor": 10, "co-reactant": 100}}, "surfaces": {"oxidised Ru": {"is": "a disordered RuO₂ layer on Ru(0001), with 3.8 OH per nm² (a model of ruthenium's native oxide)", "note": "This is one patch of 1.6 nm², whose sites differ from each other and from other patches', and it has many forms of much the same energy. Its thickness and oxygen content were set, and not calculated. In r²SCAN+rVV10 some of its Ru have weak moments, which weren't checked against a measurement.", "work_function_eV": {"r²SCAN+rVV10": 5.54}}, "SiO₂": {"is": "amorphous SiO₂ with 4.1 OH per nm²", "note": "This is one patch of 1.5 nm² of one glass, whose sites differ from each other and from other patches'. It has strained small rings, and hollows about 5 Å deep.", "slab's_band_edges_from_the_vacuum_eV": {"r²SCAN+rVV10": {"highest_filled": -8.15, "lowest_empty": -1.93}, "HSE06-D3(BJ)": {"highest_filled": -9.09, "lowest_empty": -1.75}}}}, "precursor_on_the_clean_surfaces": {"oxidised Ru": {"cell": "1.57 nm², 132 atoms before the gas, 1×1 k-points and 570 eV", "doubts": ["Some of these results are doubtful; see the notes after them."], "whole_molecule": {"held_by": "1 bond between its W and the face's O and 1 bond between its F and the face's Ru", "shortest_distances_Å": {"its W to the face's O": 2.01, "its F to the face's Ru": 2.16}, "its_most_stretched_bond": "W–F, by 11%", "bader_charge_of_the_bound_molecule_e": -0.23, "binding_energy_eV": {"r²SCAN+rVV10": -1.34, "rev-vdW-DF2": -0.82, "optB88-vdW": -1.01, "spread": "0.52 eV (39%)"}, "vibrations": "calculated", "desorption": {"log10_prefactor_per_second_at_400_C": 17.2, "log10_rate_constant_per_second": {"r²SCAN+rVV10": [5.6, 8.3, 9.9], "rev-vdW-DF2": [10.6, 12.1, 13.0], "optB88-vdW": [8.8, 10.7, 11.9], "spread": [5.0, 3.8, 3.1]}}}, "fastest_reaction_by_r²SCAN+rVV10_at_400_C": {"equation": "WF₆ → WF₅* + F*, with further changes of bonds, and then HF leaves to the gas, taking the face's H with it", "doubts": ["Some of these results are doubtful; see the notes after them."], "sort": "scission of its W–F bond", "lengths_at_its_top_Å": {"W–F, parting": 2.83}, "barrier_eV": {"r²SCAN+rVV10": 0.72, "rev-vdW-DF2": 0.5, "optB88-vdW": 0.53, "spread": "0.22 eV (31%)"}, "top_eV": {"r²SCAN+rVV10": -0.62, "rev-vdW-DF2": -0.32, "optB88-vdW": -0.48, "spread": "0.30 eV (48%)"}, "desorption_barrier_of_the_by_product_eV": {"r²SCAN+rVV10": 0.49, "rev-vdW-DF2": 0.46, "optB88-vdW": 0.48, "spread": "0.03 eV (6%)"}, "vibrations": "calculated", "log10_prefactor_per_second_at_400_C": 13.3, "notes_on_the_results": {"doubts": ["Bonds other than its own changed too, and the energies include that.", "Its by-product was taken away and the rest relaxed. A short scan of any bond that held it met nothing harder than the reaction itself, but no saddle was searched for, so the rate is an upper limit.", "Its reaction energy is that of a lower form of the product, to which no way was calculated."]}}, "log10_rate_of_the_fastest_reaction_per_site_per_second": {"r²SCAN+rVV10": [4.1, 3.7, 3.1], "rev-vdW-DF2": [2.2, 1.7, 1.4], "optB88-vdW": [3.6, 2.9, 2.4], "spread": [1.9, 2.0, 1.7]}, "other_reactions": [{"equation": "O–H* + WF₆ → O–WF₅* + HF", "r²SCAN+rVV10": {"top_eV": -0.23}, "notes_on_the_results": {"doubts": ["A path with a saddle 0.13 eV lower was passed over, for its poorer product or its other stages."]}}], "notes_on_the_results": {"doubts": ["The face has rearranged under the bound molecule, in that 1 of its Ru–O bonds parted. The binding includes that, and no barrier to it was searched for."]}}, "SiO₂": {"cell": "1.45 nm², 101 atoms before the gas, 1×1 k-points and 570 eV", "whole_molecule": {"held_by": "1 hydrogen bond between its F and the face's H", "shortest_distances_Å": {"its F to the face's H": 2.2}, "bader_charge_of_the_bound_molecule_e": -0.03, "binding_energy_eV": {"r²SCAN+rVV10": -0.57, "rev-vdW-DF2": -0.43, "optB88-vdW": -0.65, "HSE06-D3(BJ)": -0.63, "ωB97M-V": -0.55, "spread": "0.22 eV (39%)"}, "vibrations": "calculated", "desorption": {"log10_prefactor_per_second_at_400_C": 15.4, "log10_rate_constant_per_second": {"r²SCAN+rVV10": [11.3, 12.2, 12.8], "rev-vdW-DF2": [12.6, "at once", "at once"], "optB88-vdW": [10.4, 11.6, 12.2], "HSE06-D3(BJ)": [10.6, 11.7, 12.4], "ωB97M-V": [11.5, 12.4, 12.9], "spread": [2.2, null, null]}}}, "fastest_reaction_by_r²SCAN+rVV10_at_400_C": {"equation": "O–H* + WF₆ → O–WF₅* + HF", "sort": "exchange of its F with the face's O–H", "lengths_at_its_top_Å": {"O–H, parting": 1.03, "H–F, forming": 1.39, "W–O, forming": 2.04}, "barrier_eV": {"r²SCAN+rVV10": 0.52, "rev-vdW-DF2": 0.63, "optB88-vdW": 0.76, "HSE06-D3(BJ)": 0.72, "ωB97M-V": 0.64, "spread": "0.24 eV (46%)"}, "top_eV": {"r²SCAN+rVV10": -0.05, "rev-vdW-DF2": 0.2, "optB88-vdW": 0.11, "HSE06-D3(BJ)": 0.09, "ωB97M-V": 0.09, "spread": "0.25 eV"}, "the_same_with_the_product_settled_to_a_lower_form_which_the_rates_do_not_use_eV": {"r²SCAN+rVV10": 0.02, "rev-vdW-DF2": 0.12, "optB88-vdW": 0.0, "HSE06-D3(BJ)": -0.03, "ωB97M-V": -0.05, "spread": "0.17 eV"}, "desorption_barrier_of_the_by_product_eV": {"r²SCAN+rVV10": 0.49, "rev-vdW-DF2": 0.43, "optB88-vdW": 0.45, "HSE06-D3(BJ)": 0.42, "ωB97M-V": 0.4, "spread": "0.09 eV (18%)"}, "vibrations": "calculated", "log10_prefactor_per_second_at_400_C": 10.5}, "log10_rate_of_the_fastest_reaction_per_site_per_second": {"r²SCAN+rVV10": [-0.7, -0.8, -0.8], "rev-vdW-DF2": [-3.1, -2.6, -2.3], "optB88-vdW": [-2.2, -1.9, -1.8], "HSE06-D3(BJ)": [-2.0, -1.8, -1.7], "ωB97M-V": [-2.1, -1.9, -1.7], "spread": [2.4, 1.8, 1.5]}, "other_reactions": [{"equation": "WF₆ → WF₅* + F*, opening one of the face's Si–O bonds", "r²SCAN+rVV10": {"top_eV": 0.28, "reaction_energy_eV": -1.06}, "notes_on_the_results": {"doubts": ["At 400 °C its product mostly falls back."]}}]}}, "co_reactant_on_the_clean_surface": {"oxidised Ru": {"cell": "1.57 nm², 132 atoms before the gas, 1×1 k-points and 540 eV", "whole_molecule": {"held_by": "no bond or hydrogen bond, going by distances", "shortest_distances_Å": {"its H to the face's Ru": 1.98}, "its_most_stretched_bond": "H–H, by 6%", "bader_charge_of_the_bound_molecule_e": 0.08, "binding_energy_eV": {"r²SCAN+rVV10": -0.27, "rev-vdW-DF2": -0.15, "optB88-vdW": -0.15, "spread": "0.12 eV (44%)"}, "vibrations": "calculated", "desorption": {"log10_rate_constant_per_second": {"r²SCAN+rVV10": ["at once", "at once", "at once"], "rev-vdW-DF2": ["at once", "at once", "at once"], "optB88-vdW": ["at once", "at once", "at once"]}}}, "fastest_reaction_by_r²SCAN+rVV10_at_400_C": {"equation": "OH* + H₂ → H* + H₂O", "sort": "condensation of its H–H with the face's O–H group", "lengths_at_its_top_Å": {"H–H, parting": 0.86, "H–O, forming": 1.56, "Ru–H, forming": 1.87}, "barrier_eV": {"r²SCAN+rVV10": 0.54, "rev-vdW-DF2": 0.55, "optB88-vdW": 0.61, "spread": "0.07 eV (13%)"}, "top_eV": {"r²SCAN+rVV10": 0.27, "rev-vdW-DF2": 0.4, "optB88-vdW": 0.46, "spread": "0.19 eV (70%)"}, "reaction_energy_with_the_by_product_in_the_gas_eV": {"r²SCAN+rVV10": 0.39, "rev-vdW-DF2": 0.43, "optB88-vdW": 0.5, "spread": "0.11 eV (28%)"}, "desorption_barrier_of_the_by_product_eV": {"r²SCAN+rVV10": 1.27, "rev-vdW-DF2": 1.13, "optB88-vdW": 1.16, "spread": "0.14 eV (11%)"}, "vibrations": "calculated", "log10_prefactor_per_second_at_400_C": 12.2}, "log10_rate_of_the_fastest_reaction_per_site_per_second": {"r²SCAN+rVV10": [0.0, 0.7], "rev-vdW-DF2": [-1.3, -0.3, 0.3], "optB88-vdW": [-1.8, -0.7, 0.0]}, "other_reactions": [{"equation": "H₂ → H* + H*", "r²SCAN+rVV10": {"top_eV": -0.2, "reaction_energy_eV": -0.72}, "notes_on_the_results": {"doubts": ["At 400 °C its product mostly falls back."]}}]}}, "co_reactant_on_what_the_precursor_leaves_at_250_C": {"oxidised Ru": {"the_fragment": "It's the product of WF₆ → WF₅* + F*, with further changes of bonds, and then HF leaves to the gas, taking the face's H with it. The fragment is taken as given. By r²SCAN+rVV10 at 250 °C and 10 Pa it forms at 10^4.1 s⁻¹ for each site. That first reaction has doubts of its own. An atom that is called the face's may be the fragment's.", "cell": "1.57 nm², 137 atoms before the gas, 1×1 k-points and 570 eV", "whole_molecule": {"held_by": "no bond or hydrogen bond, going by distances", "shortest_distances_Å": {"its H to the face's O": 2.42}, "bader_charge_of_the_bound_molecule_e": 0.01, "binding_energy_eV": {"r²SCAN+rVV10": -0.09, "rev-vdW-DF2": -0.07, "optB88-vdW": -0.09, "spread": "0.02 eV"}, "vibrations": "calculated", "desorption": {"log10_rate_constant_per_second": {"r²SCAN+rVV10": ["at once", "at once", 13.2], "rev-vdW-DF2": ["at once", "at once", "at once"], "optB88-vdW": ["at once", "at once", 13.2]}}}, "fastest_reaction_by_r²SCAN+rVV10_at_400_C": {"equation": "WF₅* + H₂ → WHF₄* + HF", "sort": "transfer of its hydrogen to the fragment's F", "lengths_at_its_top_Å": {"H–H, parting": 0.87, "H–F, forming": 1.31, "W–H, forming": 1.92}, "barrier_eV": {"r²SCAN+rVV10": 1.72, "rev-vdW-DF2": 1.53, "optB88-vdW": 1.61, "spread": "0.19 eV (11%)"}, "top_eV": {"r²SCAN+rVV10": 1.62, "rev-vdW-DF2": 1.46, "optB88-vdW": 1.52, "spread": "0.16 eV (10%)"}, "reaction_energy_with_the_by_product_in_the_gas_eV": {"r²SCAN+rVV10": 1.18, "rev-vdW-DF2": 0.99, "optB88-vdW": 1.09, "spread": "0.19 eV (16%)"}, "desorption_barrier_of_the_by_product_eV": "The products lie under 0.1 eV higher apart than where the path ended, which may be a strained state.", "vibrations": "calculated", "log10_prefactor_per_second_at_400_C": 10.8}, "log10_rate_of_the_fastest_reaction_per_site_per_second": {"r²SCAN+rVV10": [-12.6, -9.0, -6.7], "rev-vdW-DF2": [-11.0, -7.8, -5.7], "optB88-vdW": [-11.6, -8.2, -6.0], "spread": [1.6, 1.0]}}, "SiO₂": {"the_fragment": "It's the product of O–H* + WF₆ → O–WF₅* + HF. The fragment is taken as given. By r²SCAN+rVV10 at 250 °C and 10 Pa it forms at 10^-0.7 s⁻¹ for each site. An atom that is called the face's may be the fragment's.", "cell": "1.45 nm², 106 atoms before the gas, 1×1 k-points and 570 eV", "whole_molecule": {"held_by": "no bond or hydrogen bond, going by distances", "shortest_distances_Å": {"its H to the face's O": 2.67}, "bader_charge_of_the_bound_molecule_e": 0.0, "binding_energy_eV": {"r²SCAN+rVV10": -0.09, "rev-vdW-DF2": -0.1, "optB88-vdW": -0.14, "HSE06-D3(BJ)": -0.12, "ωB97M-V": -0.11, "spread": "0.05 eV"}, "vibrations": "calculated", "desorption": {"log10_prefactor_per_second_at_400_C": 12.4, "log10_rate_constant_per_second": {"r²SCAN+rVV10": [12.6, 12.6, 12.5], "rev-vdW-DF2": [12.5, 12.5, 12.5], "optB88-vdW": [12.1, 12.2, 12.2], "HSE06-D3(BJ)": [12.3, 12.4, 12.4], "ωB97M-V": [12.4, 12.4, 12.4], "spread": [0.5, 0.4, 0.3]}}}, "fastest_reaction_by_r²SCAN+rVV10_at_400_C": {"equation": "WF₅* + H₂ → WHF₄* + HF", "sort": "transfer of its hydrogen to the fragment's F", "lengths_at_its_top_Å": {"H–H, parting": 1.02, "H–F, forming": 1.14, "W–H, forming": 1.86}, "barrier_eV": {"r²SCAN+rVV10": 1.64, "rev-vdW-DF2": 1.7, "optB88-vdW": 1.8, "HSE06-D3(BJ)": 1.7, "ωB97M-V": 1.76, "spread": "0.16 eV (10%)"}, "top_eV": {"r²SCAN+rVV10": 1.55, "rev-vdW-DF2": 1.6, "optB88-vdW": 1.65, "HSE06-D3(BJ)": 1.58, "ωB97M-V": 1.66, "spread": "0.11 eV (7%)"}, "reaction_energy_with_the_by_product_in_the_gas_eV": {"r²SCAN+rVV10": 1.51, "rev-vdW-DF2": 1.49, "optB88-vdW": 1.54, "HSE06-D3(BJ)": 1.25, "ωB97M-V": 1.25, "spread": "0.29 eV (19%)"}, "the_same_with_the_product_settled_to_a_lower_form_which_the_rates_do_not_use_eV": {"r²SCAN+rVV10": 1.37, "rev-vdW-DF2": 1.41, "optB88-vdW": 1.46, "HSE06-D3(BJ)": 1.16, "ωB97M-V": 1.11, "spread": "0.35 eV (26%)"}, "desorption_barrier_of_the_by_product_eV": {"r²SCAN+rVV10": 0.33, "rev-vdW-DF2": 0.25, "optB88-vdW": 0.26, "HSE06-D3(BJ)": 0.2, "ωB97M-V": 0.22, "spread": "0.13 eV (39%)"}, "vibrations": "calculated", "log10_prefactor_per_second_at_400_C": 9.7}, "log10_rate_of_the_fastest_reaction_per_site_per_second": {"r²SCAN+rVV10": [-12.3, -8.8, -6.6], "rev-vdW-DF2": [-12.8, -9.2, -6.9], "optB88-vdW": [-13.3, -9.6, -7.2], "HSE06-D3(BJ)": [-12.6, -9.0, -6.8], "ωB97M-V": [-13.3, -9.6, -7.3], "spread": [1.0, 0.8, 0.7]}}}, "comparison": {"about": "These are calculated steps on ideal slabs, and no forecast of whether or where a film grows, even where the methods agree. A rule that we built on such steps called 22 of 50 published cases of selective deposition rightly (44%), where always saying “no selectivity” gets 25. What follows comes from the same states as the rates above. The precursor's uptake is how often an empty site gains it for at least a second. Where the bound molecule stays that long, every collision is assumed to count, less any that a calculated saddle before that state turns back. Otherwise it's the collisions times the chance of its likeliest reaction that leaves its central atom there. It has a range where a product can fall back or carry that atom off, or where the whole molecule, if it ignored its neighbours, would fill most sites but leaves within a second, as the further step that uses that state up takes a second or no time. Where r²SCAN+rVV10 has a by-product leave within that second, its calculated exit is the further step, and gives no range.", "log10_of_the_precursor's_uptake_on_oxidised Ru_over_that_on_SiO₂": {"r²SCAN+rVV10": [4.8, 4.5, 4.0], "rev-vdW-DF2": [5.3, 4.3, 3.7], "optB88-vdW": [5.8, 4.8, 4.1], "spread": [1.0, 0.5, 0.4]}, "at_400_C": "By r²SCAN+rVV10, on oxidised Ru the precursor is taken up by reacting (WF₆ → WF₅* + F*, with further changes of bonds, and then HF leaves to the gas, taking the face's H with it), at about 10^4 s⁻¹. On oxidised Ru part of that reaction's way has no calculated top, so the rate may be too high. On SiO₂ the precursor is taken up by reacting (O–H* + WF₆ → O–WF₅* + HF), at about 10^-1 s⁻¹. Its calculated uptake is at least tenfold faster on oxidised Ru by all 3 methods."}, "run_times": {"about": "Measured hours of all the calculations that this pair draws on, most of which other records share. A card is a GPU.", "programs": ["dft", "dft", "PET-MAD-S 1.6.0", "PET-OMat-S 1.0.0", "dft-python", "simple-dftd3 1.7"], "r²SCAN+rVV10": {"core_hours": 2381.3, "card_hours": 1.65}, "rev-vdW-DF2": {"core_hours": 138.25}, "optB88-vdW": {"core_hours": 119.73}, "HSE06-D3(BJ)": {"core_hours": 14.02, "card_hours": 0.02}, "ωB97M-V": {"core_hours": 41.17, "card_hours": 0.03}, "searches, and other runs": {"core_hours": 1016.52, "card_hours": 0.1}}}